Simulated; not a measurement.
{"title": "On amorphous HfF₄, one Hf atom takes 1 OCH₃ in exchange for the surface's halide", "sort": "ligand exchange", "process": "A model of a step in thermal atomic layer etching. Materials and reagents are varied systematically, so this pair needn't be a known or workable etch.", "surface": "amorphous HfF₄. The reacting atom is one of the top Hf atoms, chosen for its low coordination. It starts with 6 F as neighbours, of which 2 F are terminal.", "notation": "Each energy is that of its equation's right side less the left, so it's negative where energy is released. What isn't in square brackets is a gas.", "series": [{"series": "On fluorides and fluorinated surfaces, a metal atom takes 1 OCH₃ in exchange for the surface's halide", "what_changes": "the surface", "here": "amorphous HfF₄"}, {"series": "On surfaces of HfF₄, a metal atom takes 1 OCH₃ in exchange for the surface's halide", "what_changes": "the face or the site", "here": "amorphous HfF₄"}, {"series": "On amorphous HfF₄, one Hf atom takes 1 of an anionic ligand in exchange for the surface's halide", "what_changes": "the ligand", "here": "OCH₃"}, {"series": "On amorphous HfF₄, one Hf atom takes one OCH₃ after another", "what_changes": "their number", "here": 1}], "method": {"slab": "The slab is the lowest of 16 melts that were quenched within about 25 ps by the learned potential PET-MAD with D3(BJ). Both its sides were relaxed in r²SCAN+rVV10 before its lowest atoms were held. For this record DFT relaxed all but the 41 held atoms of the slab's 105 (Hf₂₁F₈₄), in a periodic cell of 11.80 by 11.80 Å at 90° (1.39 nm²) that is 30 Å high.", "dft": "Plane-wave PAW DFT in our DFT code, with a cutoff of 570 eV (around which the plane waves fade out), the Γ point alone, Gaussian smearing of 0.02 eV and a dipole correction. Each gas is one molecule in a box, at the same cutoff. Structures were converged on r²SCAN+rVV10's own forces, to 0.03 eV/Å unless a doubt says otherwise, by our optimiser, in which a learned potential only chooses the next point. Each energy is then a single point with a search for lower electronic states, magnetic ones included. The values in HSE06-D3(BJ), rev-vdW-DF2, RPBE and ωB97M-V are such single points on r²SCAN+rVV10's structures, and not those methods' own minima or saddles. RPBE has no dispersion term, so can put a state that dispersion binds, as it does a large adsorbed molecule, far too high.", "search": "Each changed surface was searched with the potential PET-MAD-S 1.6, learned from r²SCAN without spin, with D3(BJ) added, in 144 to 480 relaxations from random starts, short hot dynamics, ligands placed anew and hops of anions. Only forms in which every ligand is whole and bonded to the reacting atom, and no other metal atom has moved by over 1.6 Å, were counted. Those counts include a deeper search, from new starts and with more moves of anions, for the surface without its Hf atom and 4 F. Molecules' shapes and spins were searched with the learned potential OrbMol-v2. DFT relaxed the lowest one or few of each, and its own lowest is given. A lower form may exist."}, "known_errors": ["This sort missed our check against the temperatures at which chlorosilanes and TiCl₄ begin to etch fluoride powders, which tests only an order. Over 17 cases, the energy of an atom's whole removal from one flat face in r²SCAN+rVV10 put 28 of 38 like pairs (74%) in the measured order, where the mark was 75% and chance gives 50%. Those cases rest on seven slabs, and no other ligand or sort of surface was tested.", "A search with twice the effort and another seed led DFT to a form of one of the changed surfaces over 0.1 eV lower in 11 of 46 repeated cases (by up to 1.33 eV). Those repeats were made without any deeper search. On halides, slabs with 1.5 to 2.1 times the atoms changed 12 cases' energies by 0.076 eV on average (2.1% of their mean size), and by at most 0.22. VASP, on the same structures and where it found the same total moments, changed 26 cases' energies by 0.035 eV on average (1.3% of their mean size), and by at most 0.18. A finer k-mesh changed 24 cases' energies by 0.007 eV on average (0.2% of their mean size), and by at most 0.08.", "With two or more ligands on the atom, one search alone can miss a far lower form. ", "Molecules and crystals passed our check of the changes between like cases, against measured or tabulated enthalpies, which include the vibrations that these energies lack. r²SCAN+rVV10's mean errors, with their shares of the enthalpies' mean size, were 0.17 eV (5%) for 19 sublimations of halides, 0.10 eV (9%) for 13 gaseous dimers and adducts, 0.31 eV (33%) for 9 gas reactions that each exchange two to four F for Cl (half of it from InF₃ alone) and 0.33 eV (35%) for 4 reactions that form gaseous acetylacetonates. In the first two groups its values mostly lie above the enthalpies. On r²SCAN+rVV10's structures the four shares were 4, 8, 50 and 52% in HSE06-D3(BJ); 11, 10, 39 and 46% in rev-vdW-DF2; 43, 42, 41 and 53% in RPBE; 4, 5, 35 and 24% in ωB97M-V.", "Energies are electronic ones, extrapolated to no smearing, with no zero-point, thermal or entropy terms and no spin–orbit coupling. They hold for this slab and coverage, and the slab's size wasn't varied for this case.", "These are differences between minima. No barrier was calculated, nor any decomposition of the ligands, and each gas is the one written molecule, though some would condense or form larger ones."], "doubts": ["An amorphous surface has many unlike sites, and this is one site of one small model."], "values": [{"quantity": "energy to take up the last ligand from its acid", "definition": "[the starting surface] + CH₃OH → [the surface with 1 OCH₃ on its Hf atom and 1 F fewer] + HF", "eV": {"r²SCAN+rVV10": 0.02, "HSE06-D3(BJ)": -0.03, "rev-vdW-DF2": 0.01, "RPBE": 0.25, "ωB97M-V": 0.01}, "agreement": "The 4 methods with dispersion lie on both sides of zero, and span 0.05 eV."}, {"quantity": "energy for the atom to leave with its ligands", "definition": "[the surface with 1 OCH₃ on its Hf atom and 1 F fewer] → [the surface without its Hf atom and 4 F] + HfF₃(OCH₃)", "eV": {"r²SCAN+rVV10": 3.34, "HSE06-D3(BJ)": 3.07, "rev-vdW-DF2": 2.56, "ωB97M-V": 3.38}}, {"quantity": "energy for the atom to leave as its plain halide", "definition": "[the starting surface] → [the surface without its Hf atom and 4 F] + HfF₄", "eV": {"r²SCAN+rVV10": 3.0, "HSE06-D3(BJ)": 2.72, "rev-vdW-DF2": 2.23, "ωB97M-V": 3.05}}, {"quantity": "energy of the whole removal from this site", "definition": "[the starting surface] + CH₃OH → [the surface without its Hf atom and 4 F] + HfF₃(OCH₃) + HF", "eV": {"r²SCAN+rVV10": 3.36, "HSE06-D3(BJ)": 3.04, "rev-vdW-DF2": 2.56, "RPBE": 1.13, "ωB97M-V": 3.39}, "agreement": "The 4 methods with dispersion agree on the sign, and span 0.83 eV, or 25% of r²SCAN+rVV10's value. RPBE, without dispersion, has the same sign as r²SCAN+rVV10."}, {"quantity": "energy to take up the last ligand from another reagent", "definition": "[the starting surface] + Si(CH₃)₃(OCH₃) → [the surface with 1 OCH₃ on its Hf atom and 1 F fewer] + SiF(CH₃)₃", "eV": {"r²SCAN+rVV10": -0.52, "HSE06-D3(BJ)": -0.54, "rev-vdW-DF2": -0.5, "RPBE": -0.37}}, {"quantity": "energy of the whole removal from this site by that reagent", "definition": "[the starting surface] + Si(CH₃)₃(OCH₃) → [the surface without its Hf atom and 4 F] + HfF₃(OCH₃) + SiF(CH₃)₃", "eV": {"r²SCAN+rVV10": 2.81, "HSE06-D3(BJ)": 2.53, "rev-vdW-DF2": 2.06, "ωB97M-V": 2.87}}], "states": {"about": "All of these are r²SCAN+rVV10's, unless a key names another method. An atom's number is its place in the cell, and a bonded neighbour is any atom within about 1.3 times the sum of the covalent radii. A slab's gap and edges are those of the whole thin slab at its k-points, surface states and underside included, so they aren't the material's own. Where a molecule has no bound empty level, its LUMO is a state of its box. The dipole is the whole cell's, and is positive where its positive end is on top. Numbers differ from state to state. Positions are those of the reacting atom, its ligands and their bonded neighbours, or of the atoms around a vacancy, with the vacuum along +z.", "each": [{"state": "the starting surface", "formula": "Hf₂₁F₈₄", "bonded_neighbours_Å": {"Hf101": "F58 1.88, F29 1.88, F81 2.06, F43 2.08, F40 2.08, F64 2.14"}, "bonds_that_tie_it_to_the_surface_Å": {"Hf101": [2.06, 2.08, 2.08, 2.14]}, "bader_charges_e": {"Hf101": 2.89}, "gap_eV": {"r²SCAN+rVV10": 6.51, "HSE06-D3(BJ)": 8.09}, "band_edges_from_the_vacuum_eV": {"r²SCAN+rVV10": {"highest_filled": -10.42, "lowest_empty": -3.9}, "HSE06-D3(BJ)": {"highest_filled": -11.54, "lowest_empty": -3.45}}, "dipole_e_Å": 0.31, "positions_Å": "F29 11.54 6.23 16.30; F40 10.16 8.56 15.70; F43 10.86 7.35 13.63; F58 8.60 5.91 16.45; F64 8.46 6.97 13.86; F81 10.44 4.86 14.20; Hf101 9.96 6.53 15.32"}, {"state": "the surface with 1 OCH₃ on its Hf atom and 1 F fewer", "formula": "Hf₂₁CH₃OF₈₃", "other_starts_relaxed_by_dft_lie_higher_by_eV": [0.0, 0.01, 0.1], "bonded_neighbours_Å": {"Hf100": "O105 1.87, F29 1.90, F80 2.09, F43 2.09, F40 2.10, F63 2.16"}, "bonds_that_tie_it_to_the_surface_Å": {"Hf100": [2.09, 2.09, 2.1, 2.16]}, "ligands'_bonds_to_metal_atoms_Å": ["OCH₃: O105–Hf100 1.87"], "rise_from_its_starting_place_Å": 0.02, "bader_charges_e": {"Hf100": 2.82, "O105": -1.21, "sum over the ligands": -0.54}, "gap_eV": {"r²SCAN+rVV10": 4.69, "HSE06-D3(BJ)": 5.97}, "band_edges_from_the_vacuum_eV": {"r²SCAN+rVV10": {"highest_filled": -8.18, "lowest_empty": -3.49}, "HSE06-D3(BJ)": {"highest_filled": -9.01, "lowest_empty": -3.03}}, "dipole_e_Å": 0.59, "positions_Å": "F29 11.60 6.24 16.25; F40 10.18 8.59 15.72; F43 10.88 7.38 13.65; F63 8.47 6.97 13.84; F80 10.43 4.86 14.19; Hf100 9.96 6.53 15.34; O105 8.64 6.03 16.55; C106 7.50 5.81 17.36; H107 7.00 4.89 17.06; H108 6.81 6.65 17.26; H109 7.81 5.72 18.40"}, {"state": "CH₃OH", "formula": "CH₄O", "bonded_neighbours_Å": {"H1": "O2 0.96"}, "bader_charges_e": {"H1": 0.56, "O2": -1.11}}, {"state": "HF", "formula": "HF", "bonded_neighbours_Å": {"H1": "F2 0.92"}, "bader_charges_e": {"H1": 0.72, "F2": -0.72}}, {"state": "the surface without its Hf atom and 4 F", "formula": "Hf₂₀F₈₀", "other_starts_relaxed_by_dft_lie_higher_by_eV": [0.06, 0.06, 0.12, 0.28], "bonded_neighbours_Å": {"F39": "Hf86 2.06, Hf93 2.19", "F60": "Hf91 1.89", "Hf86": "F40 1.87, F39 2.06, F75 2.07, F38 2.09, F29 2.10, F41 2.11, F4 2.19", "Hf85": "F17 2.03, F23 2.03, F69 2.04, F49 2.05, F10 2.07, F77 2.08, F63 2.14", "Hf91": "F60 1.89, F30 1.95, F72 2.06, F28 2.10, F66 2.12, F59 2.15, F26 2.18", "F54": "Hf88 1.89", "F77": "Hf85 2.08, Hf99 2.17", "Hf88": "F34 1.89, F54 1.89, F79 2.11, F19 2.13, F64 2.19, F72 2.19, F8 2.30"}, "gap_eV": {"r²SCAN+rVV10": 6.17, "HSE06-D3(BJ)": 7.77}, "dipole_e_Å": 0.2, "positions_Å": "F39 10.83 -3.71 14.05; F54 17.35 -6.09 15.37; F60 8.37 -4.95 13.74; F77 12.93 -8.37 13.70; Hf85 11.38 -7.84 12.42; Hf86 11.46 -1.85 14.67; Hf88 15.67 -5.58 14.66; Hf91 7.07 -4.49 12.45"}, {"state": "HfF₃(OCH₃)", "formula": "HfCH₃OF₃", "bonded_neighbours_Å": {"Hf1": "O5 1.88, F4 1.90, F2 1.90, F3 1.90"}, "bader_charges_e": {"Hf1": 2.74, "O5": -1.25}, "homo_lumo_gap_eV": {"r²SCAN+rVV10": 7.13, "HSE06-D3(BJ)": 7.78}, "positions_Å": "Hf1 8.23 7.64 9.04; F2 8.88 6.08 8.16; F3 6.36 7.49 9.30; F4 9.09 7.81 10.72; O5 8.60 9.15 7.99; C6 8.89 10.29 7.21; H7 9.36 9.99 6.28; H8 7.96 10.83 6.98; H9 9.56 10.95 7.76"}, {"state": "HfF₄", "formula": "HfF₄", "bonded_neighbours_Å": {"Hf1": "F5 1.89, F2 1.89, F4 1.89, F3 1.89"}, "bader_charges_e": {"Hf1": 2.78, "F5": -0.69}}, {"state": "Si(CH₃)₃(OCH₃)", "formula": "SiC₄H₁₂O", "bonded_neighbours_Å": {"Si1": "O14 1.65, C6 1.86, C10 1.87, C2 1.87"}, "bader_charges_e": {"Si1": 3.05, "C10": -0.73, "O14": -1.42}}, {"state": "SiF(CH₃)₃", "formula": "SiC₃H₉F", "bonded_neighbours_Å": {"Si1": "F2 1.61, C11 1.86, C3 1.86, C7 1.86"}, "bader_charges_e": {"Si1": 3.06, "C11": -0.75}}]}, "run_times": ["r²SCAN+rVV10 relaxation in our DFT code, with the learned potential PET-MAD choosing the steps, 15 runs (100 to 109 atoms): 50 to 214 s each on 16 vCPUs (AMD EPYC, Intel Xeon).", "r²SCAN+rVV10 single point in our DFT code, with a search for lower electronic states, 15 runs (100 to 109 atoms): 89 to 973 s each on 16 vCPUs (AMD EPYC, Intel Xeon).", "search for low forms with the learned potential PET-MAD and D3(BJ), 5 runs (100 to 109 atoms): 1,126 to 3,853 s each on 16 vCPUs (AMD EPYC, Intel Xeon).", "search for low forms with the learned potential PET-MAD and D3(BJ) (105 atoms): 1,984 s on 32 vCPUs (AMD EPYC).", "rev-vdW-DF2 single point in our DFT code, with a search for lower electronic states, 4 runs (100 to 109 atoms): 50 to 147 s each on 16 vCPUs (AMD EPYC, AMD EPYC 9755).", "RPBE single point in our DFT code, with a search for lower electronic states, 4 runs (100 to 109 atoms): 32 to 173 s each on 16 vCPUs (AMD EPYC, Intel Xeon).", "HSE06-D3(BJ) single point in our DFT code, with a search for lower electronic states (105 atoms): 20 s on one H200.", "ωB97M-V single point in our DFT code, with a search for lower electronic states (105 atoms): 47 s on one H200.", "HSE06-D3(BJ) single point in our DFT code, with a search for lower electronic states (109 atoms): 22 s on one H100.", "ωB97M-V single point in our DFT code, with a search for lower electronic states (109 atoms): 54 s on one H100.", "search for a molecule's low forms with the learned potential OrbMol-v2, 6 runs (2 to 18 atoms): 9 to 34 s each on 8 vCPUs (AMD EPYC, Intel Xeon).", "r²SCAN+rVV10 relaxation of a molecule in our DFT code, with the learned potential OrbMol-v2 choosing the steps, 6 runs (2 to 18 atoms): 12 to 27 s each on 16 vCPUs (AMD EPYC).", "r²SCAN+rVV10 single point of a molecule in our DFT code, with a search for lower electronic states, 6 runs (2 to 18 atoms): 32 to 66 s each on 8 vCPUs (AMD EPYC).", "rev-vdW-DF2 single point of a molecule in our DFT code, with a search for lower electronic states, 6 runs (2 to 18 atoms): 18 to 58 s each on 8 vCPUs (AMD EPYC).", "RPBE single point of a molecule in our DFT code, with a search for lower electronic states, 6 runs (2 to 18 atoms): 9 to 42 s each on 8 vCPUs (AMD EPYC).", "HSE06-D3(BJ) single point of a molecule in our DFT code, with a search for lower electronic states, 3 runs (2 to 14 atoms): 19 to 38 s each on 8 vCPUs (AMD EPYC).", "ωB97M-V single point of a molecule in our DFT code, with a search for lower electronic states, 2 runs (2 to 6 atoms): 66 to 80 s each on 8 vCPUs (AMD EPYC).", "HSE06-D3(BJ) single point in our DFT code, with a search for lower electronic states, 2 runs (100 atoms): 699 to 877 s each on 16 vCPUs (Intel Xeon).", "ωB97M-V single point in our DFT code, with a search for lower electronic states, 2 runs (100 atoms): 3,264 to 3,282 s each on 16 vCPUs (Intel Xeon).", "HSE06-D3(BJ) single point of a molecule in our DFT code, with a search for lower electronic states, 3 runs (5 to 18 atoms): 9 to 11 s each on one H200.", "ωB97M-V single point of a molecule in our DFT code, with a search for lower electronic states, 3 runs (9 to 18 atoms): 18 to 20 s each on one H200.", "ωB97M-V single point of a molecule in our DFT code, with a search for lower electronic states (5 atoms): 17 s on one H100.", "a run of our DFT code that needed more memory (14 atoms): 55 s on 8 vCPUs (AMD EPYC)."]}